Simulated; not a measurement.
{"formula": "CdCr2S4", "space_group": "Fd-3m", "property": "magnetocrystalline anisotropy and orbital moments", "method": {"name": "r²SCAN with spin–orbit coupling, by second variation with a local stand-in for r²SCAN's exchange–correlation kernel in the spins' response", "program": "dft", "known_error": "We haven't tested its orbital moments against measurements."}, "notes": ["The crystal and its order are cubic, so to second order in the coupling no direction is favoured. The fourth-order constant that is left isn't calculated.", "Orbital moments are means over a site's atoms, within atomic spheres, in second variation, and positive where parallel to the atom's spin.", "The finest k-mesh has 64 points, with 152 empty bands and a smearing of 0.05 eV.", "The remaining notes are on the crystal's structure and ground state.", "r²SCAN can choose the wrong magnetic order, or give one to a crystal that really has none."], "caution": "The crystal's structure or ground state is in some doubt; see the notes after the results.", "structure": {"origin_choice": 2, "cell": {"a": 10.284}, "sites": [["Cd", "8a", 0.125, 0.125, 0.125], ["Cr", "16d", 0.5, 0.5, 0.5], ["S", "32e", 0.2652, 0.2652, 0.2652]], "relaxed_in": "r²SCAN", "starting_structure": "a measured one from the Crystallography Open Database"}, "values": {"anisotropy_constant_MJ_per_m3": null, "spin_magnetisation_T": 0.51, "orbital_moments_μB": {"spins along a": {"Cr": -0.02}}}, "measured": ["Measured: net moment 0.857 μB/atom (at 2 K, by SQUID magnetometry, on a single crystal).", "Measured: saturation moment per atom 0.8286 μB (single crystal, 4.5 K, SQUID magnetometry at 1 T).", "Measured: saturation moment per atom 0.86 μB (spinel)."], "ground_state": {"method": "r²SCAN", "program": "dft", "energy_above_hull_meV_per_atom": 0, "magnetic_order": "ferromagnetic"}, "notes_on_the_results": {"notes": ["Spin–orbit coupling is added to the collinear state by second variation. In r²SCAN the spin moments within atomic spheres are Cr 2.81, S −0.07 μB. Without spin–orbit coupling, and on a rough k-mesh, the gap is about 1.3 eV.", "The remaining notes are on the crystal's structure and ground state.", "The gap depends on the magnetic order: on the k-points of the final runs in r²SCAN, an order with opposed spins at +12.9 meV per Cr has a gap about 0.5 eV wider than the given order's.", "Without a U, the gap in r²SCAN of a compound with moments on an open d shell can be several times too narrow."]}, "run_times": {"this_property": ["r²SCAN single point with force-theorem magnetic anisotropy (14 atoms, 4×4×4 k-mesh, spin-polarised): 46 s on 4 vCPUs (AMD EPYC)."]}}